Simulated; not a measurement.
{"formula": "CeHS", "space_group": "P6_3/mmc", "property": "relaxed structure and formation energy", "method": {"name": "r²SCAN", "program": "dft", "known_error": "On compounds other than oxides and halides in our tests, it missed measured formation enthalpies by 0.06 eV per atom and volumes by 1.6% on average."}, "notes": ["A learned potential took the relaxation's first steps, and DFT finished it. No distortion of lower symmetry was looked for, except any that an order of spins or orbitals brings, so the crystal may be unstable against one.", "The hull is built from a list of measured and predicted phases of these elements, in the same method. Most of those were relaxed by a learned potential and then loosely by DFT, which in a few left the potential's cell as it was.", "The formation energy leaves out zero-point energy, which matters with so much hydrogen.", "The formation energy is relative to fcc Ce, H₂ molecules and orthorhombic S₈.", "Our list of phases has no other structure of this formula, so none was compared.", "r²SCAN leaves the 4f electron of trivalent Ce at the Fermi level, which can make an insulator a metal. A partly filled 4f shell has several states in r²SCAN, and a calculation can end in one that is up to 0.1 eV per atom above the lowest.", "Beside the open 4f shell of trivalent Ce, Eu or Yb, the gap in r²SCAN usually opens at the 4f levels, and was 4 to 8 times too narrow in our tests on five oxides.", "r²SCAN can choose the wrong magnetic order, or give one to a crystal that really has none.", "The moment on Ce is the spin alone, without the orbital moment, which opposes the spin and is usually larger."], "caution": "Some of these results are doubtful; see the notes after them.", "structure": {"cell": {"a": 3.987, "c": 7.575}, "sites": [["Ce", "2c", "1/3", "2/3", 0.25], ["H", "2d", "1/3", "2/3", 0.75], ["S", "2a", 0, 0, 0]], "relaxed_in": "r²SCAN", "before_relaxation": {"source": "a calculated one from the Alexandria database", "space_group": "P6_3/mmc", "cell": {"a": 3.928, "c": 7.44}, "sites": [["Ce", "2c", "1/3", "2/3", 0.25], ["H", "2d", "1/3", "2/3", 0.75], ["S", "2a", 0, 0, 0]]}}, "values": {"formation_energy_eV_per_atom": -1.767, "energy_above_hull_meV_per_atom": 0, "cohesive_energy_eV_per_atom": 4.85, "band_gap_eV": 0.19, "gap_is_direct": false, "least_direct_gap_eV": 0.24, "density_g_per_cm3": 5.51, "volume_Å3_per_atom": 17.38, "magnetic_order": "ferromagnetic", "kind_of_order_is_decided_in_this_method": false, "net_moment_μB_per_formula_unit": 1.0, "dimensions_of_bonding": 3, "is_polar": false, "nearest_neighbours_Å": {"Ce–H": 2.3, "Ce–S": 2.98}, "neighbours": {"Ce": "3 H at 2.30 Å and 6 S at 2.98 Å", "H": "3 Ce at 2.30 Å", "S": "6 Ce at 2.98 Å"}, "shortest_distances_of_other_pairs_Å": {"Ce–Ce": 3.99}, "lowest_mixture_of_other_formulas": [{"formula": "Ce2H4S", "space_group": "R-3m", "share_of_atoms": 0.583, "formation_energy_eV_per_atom": -1.14, "structure_is_from": "Alexandria"}, {"formula": "Ce2S3", "space_group": "Pnma", "share_of_atoms": 0.417, "formation_energy_eV_per_atom": -2.422, "structure_is_from": "the Materials Project"}], "energy_above_that_mixture_meV_per_atom": -92}, "notes_on_the_results": {"notes": ["Through its 3 H and 6 S, Ce shares faces with 6 Ce, edges with 6 Ce, and corners with 6 Ce.", "The relaxed crystal is itself among the listed phases, one built by analogy with a form of CeHSe.", "The magnetic order is undecided, since the lowest states are too close to rank with confidence.", "The gap depends on the order: in r²SCAN and on the same k-points, another state, with opposed spins and no net moment, has a gap that is 0.23 eV wider.", "A distortion to a lower symmetry strains the crystal by up to 0.4% and shifts atoms by up to 0.02 Å, which is averaged out in the structure that is given.", "The band gap is indirect, from M to Γ. Both edges of the gap belong to the majority spin. The least direct gap within one spin lies at Γ."]}, "run_times": {"relaxation_and_ground_state": ["The learned potential PET-MAD, first guess at the structure, which DFT may not use (6 atoms): 13 s on 4 vCPUs (AMD EPYC).", "r²SCAN single point, 11 runs: from 9 s (6 atoms, 405 k-points, light settings) to 80 s (6 atoms, 405 k-points, spin-polarised, light settings) on 4 vCPUs (Intel Xeon), summing to 7.3 min.", "r²SCAN single point, 11 runs (spin-polarised): from 23 s (24 atoms, 180 k-points, light settings) to 2.3 min (12 atoms, 450 k-points) on 16 vCPUs, summing to 12 min.", "r²SCAN relaxation, 6 runs (spin-polarised): from 19 s (6 atoms, 500 k-points, 6 steps) to 8.6 min (24 atoms, 96 k-points, 5 steps) on 16 vCPUs, summing to 16 min.", "r²SCAN single point with band energies (6 atoms, 400 k-points, bands at 210 k-points, spin-polarised): 14 s on 16 vCPUs (AMD EPYC).", "r²SCAN single point with band energies (6 atoms, 400 k-points, bands at 19 k-points, spin-polarised): 75 s on 4 vCPUs (Intel Xeon).", "Together these used 8.1 vCPU-hours."]}}